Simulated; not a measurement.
{"formula": "ScPuSe2", "space_group": "R-3m", "property": "electric field gradients and quadrupole couplings", "method": {"name": "r²SCAN", "program": "dft", "known_error": "In our tests on 74 crystals, none a known magnet or with a U, 83 quadrupole couplings lay typically 10% from the measured ones, but small ones can be far off, and in four salts with nearly degenerate d orbitals Fe's Mössbauer splittings were mostly 1.6 to 3 times too large."}, "notes": ["The gradients are for atoms at rest. Vzz is the tensor's principal value of largest size. A coupling is the size of eQVzz/h, for the isotope's tabulated quadrupole moment Q (Stone, IAEA, INDC(NDS)-0833, 2021).", "Spin–orbit coupling is left out, which can move the gradients at and beside Pu. In our tests it moved some heavy elements' by next to nothing, and Bi's in Bi₂Se₃ by over half.", "The gradients are those of the magnetic state, whose order, uneven filling of the orbitals or slight distortion can give a site a gradient or an asymmetry that the structure's symmetry forbids. Where it makes a site's atoms differ, the largest is given. An NQR line leaves out the hyperfine field of that order, which would split it.", "The remaining notes are on the crystal's structure and ground state.", "A partly filled 5f shell has several states in r²SCAN, and a calculation can end in one that is up to 0.1 eV per atom above the lowest, with another gap and another ranking of the magnetic orders. In our tests, r²SCAN's volumes for metals with moments on plutonium ran from 6% too small to 10% too large.", "The ground state's moments on plutonium are the spins alone, without the orbital moments that spin–orbit coupling brings. The real moments on plutonium, and their order, may be quite different, and in many such metals they vanish.", "DFT can miss strong correlation in the 5f bands of plutonium, so the real states at the Fermi level may be quite different.", "r²SCAN can give a metal moments that are too large, or that the real one lacks, and can choose the wrong order."], "caution": "Some of these results are doubtful; see the notes after them.", "structure": {"cell": {"a": 3.929, "c": 20.519}, "sites": [["Sc", "3a", 0, 0, 0], ["Pu", "3b", 0, 0, 0.5], ["Se", "6c", 0, 0, 0.2586]], "relaxed_in": "r²SCAN", "starting_structure": "a calculated one from the Alexandria database"}, "values": {"sites": {"Sc": {"Vzz_1e21_V_per_m2": -0.18, "asymmetry": 0.0, "Vzz_axis": "along c", "isotope": "45Sc", "quadrupole_coupling_size_MHz": 0.978, "highest_NQR_line_MHz": 0.21}, "Pu": {"Vzz_1e21_V_per_m2": null}, "Se": {"Vzz_1e21_V_per_m2": 0.6, "asymmetry": 0.0}}}, "ground_state": {"method": "r²SCAN", "program": "dft", "energy_above_hull_meV_per_atom": 2, "magnetic_order": "ferromagnetic"}, "notes_on_the_results": {"notes": ["In 10²¹ V/m², Vzz comes out as −16.1 (asymmetry 0.00) at Pu. That isn't given as a value, since the f shell may be partly filled, and this calculation can't be relied on for which of its orbitals are filled.", "At Se, a coarser mesh of k-points may change the gradient by up to a quarter, or by 0.04 × 10²¹ V/m² where it is small."]}, "run_times": {"this_property": ["r²SCAN single point with electric field gradients, 2 runs (4 atoms, spin-polarised): 77 s (4,624 k-points) and 2.5 min (10,976 k-points) on 16 vCPUs (Intel Xeon)."]}}